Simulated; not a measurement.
{"formula": "CuPd2O5", "space_group": "C2/c", "property": "electric field gradients and quadrupole couplings", "method": {"name": "r²SCAN+U (U = 3 eV on Cu)", "program": "dft", "known_error": "In our tests on 74 crystals, none a known magnet or with a U, 83 quadrupole couplings lay typically 10% from the measured ones, but small ones can be far off, and in four salts with nearly degenerate d orbitals Fe's Mössbauer splittings were mostly 1.6 to 3 times too large."}, "notes": ["The gradients are for atoms at rest. Vzz is the tensor's principal value of largest size. A coupling is the size of eQVzz/h, for the isotope's tabulated quadrupole moment Q (Stone, IAEA, INDC(NDS)-0833, 2021). A site's number counts its element's sites in the structure's order.", "The gradients are those of the magnetic state, whose order, uneven filling of the orbitals or slight distortion can give a site a gradient or an asymmetry that the structure's symmetry forbids. Where it makes a site's atoms differ, the largest is given. An NQR line leaves out the hyperfine field of that order, which would split it.", "The remaining notes are on the crystal's structure and ground state.", "In our tests on ten oxides and oxychlorides of divalent Cu, the gap in r²SCAN with a U missed measured ones by 0.4 eV on average, and was from 1.0 too narrow to 0.4 too wide.", "r²SCAN+U can choose the wrong magnetic order, or give one to a crystal that really has none.", "Where Cu is beyond divalent, the gap and the moments can be false: r²SCAN with a U gave both to LaCuO₃, whose films are paramagnetic metals (Wang et al., arXiv:2504.07369, 2025)."], "caution": "Some of these results are doubtful; see the notes after them.", "structure": {"cell": {"a": 10.577, "b": 5.058, "c": 6.989, "beta": 113.88}, "sites": [["Cu", "4a", 0, 0, 0], ["Pd", "8f", 0.1865, 0.4967, 0.3806], ["O", "4e", 0, 0.3097, 0.25], ["O", "8f", 0.1303, 0.1556, 0.9354], ["O", "8f", 0.1884, 0.3097, 0.63]], "relaxed_in": "r²SCAN+U (U = 3 eV on Cu)", "starting_structure": "a calculated one from the Open Quantum Materials Database"}, "values": {"sites": {"Cu": {"Vzz_1e21_V_per_m2": 8.55, "asymmetry": 0.95, "Vzz_axis": "at 17° to its shortest bond (to O)", "isotope": "63Cu", "quadrupole_coupling_size_MHz": 45.5, "highest_NQR_line_MHz": 25.9}, "Pd": {"Vzz_1e21_V_per_m2": null}, "O1": {"Vzz_1e21_V_per_m2": -11.6, "asymmetry": 0.78, "isotope": "17O", "quadrupole_coupling_size_MHz": 7.2, "highest_NQR_line_MHz": 1.97}, "O2": {"Vzz_1e21_V_per_m2": -14.1, "asymmetry": 0.42, "isotope": "17O", "quadrupole_coupling_size_MHz": 8.74, "highest_NQR_line_MHz": 2.54}, "O3": {"Vzz_1e21_V_per_m2": -11.3, "asymmetry": 0.37, "isotope": "17O", "quadrupole_coupling_size_MHz": 7.01, "highest_NQR_line_MHz": 2.05}}}, "ground_state": {"method": "r²SCAN+U", "program": "dft", "energy_above_hull_meV_per_atom": 76, "magnetic_order": "ferromagnetic", "kind_of_order_is_decided_in_this_method": false}, "notes_on_the_results": {"notes": ["In 10²¹ V/m², Vzz comes out as +3.13 (asymmetry 0.70) at Pd. That isn't given as a value, since it's what is left of large parts that cancel, on which our codes have disagreed.", "By Löwdin's projections, Cu's d orbitals hold 9.27 electrons, and dxy + dx²−y² − (dxz + dyz)/2 − dz² is +0.59, with z along the axis of Vzz. These counts move charge from anions to cations, so they compare only between sites with like neighbours, and to about 0.03 electron. A positive imbalance makes Vzz more positive, but uneven p orbitals, which aren't counted, often outweigh it.", "Where the asymmetry is near 1, Vzz's sign and axis say little.", "The remaining notes are on the crystal's structure and ground state.", "The magnetic order is undecided, since the lowest states are too close to rank with confidence.", "The electrons with a U may settle in several states, and this is the lowest that a search found in this cell."]}, "run_times": {"this_property": ["r²SCAN+U single point with electric field gradients (16 atoms, 288 k-points, spin-polarised): 34 s on 16 vCPUs (AMD EPYC).", "r²SCAN+U single point (16 atoms, 288 k-points, spin-polarised): 36 s on 16 vCPUs (AMD EPYC).", "Together these used 19 vCPU-minutes."]}}